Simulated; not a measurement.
{"material": "amorphous Be₀.₇Ta₀.₃O₀.₈₈N₀.₃₈ on 4H-SiC", "family": "amorphous insulators on GaN and silicon carbide", "design": {"channel": "4H-SiC", "host": "Be", "guest": "Ta", "share": 0.3, "nitrogen": 0.3}, "what": "one periodic stack of amorphous Be₀.₇Ta₀.₃O₀.₈₈N₀.₃₈ and 4H-SiC(0001), with two interfaces", "formula": "Be38Ta16C120H24N24O54Si120", "method": "Quenched from the melt with the learned potential PET-MAD, and partly relaxed in r²SCAN with the channel's inner planes held. The barriers use this stack's line-up, HSE06 edges for the channel, and dielectric-dependent PBE0 edges for the vibrating glass. The channel is two mirrored halves, whose backs are capped with hydrogen and face each other across a gap.", "check_against_measurements": {"summary": "Barriers for holes were compared with 18 photoemission values from three groups, mostly of simple oxides on GaN. A change of insulator within one group's values was 0.63 eV off, against 1.03 eV for predicting no change, but among the metal oxides alone it was hardly better than predicting no change. Barriers for electrons failed the same check (1.6 eV off, no better than no change), and oxynitrides, the interface's own dipole and the other properties are unchecked.", "properties": {"barrier for holes": {"bar": "missed, with an error in a change of 0.63 eV, where 0.5 was allowed and predicting no change gives 1.03", "least_change_taken_as_resolved": "0.65 eV"}}, "failed": {"barrier for electrons": "an error in a change of 1.63 eV, against a bar of 0.50 and 1.60 for predicting no change"}}, "known_limit": "Against 12 measured cases on GaN and SiC, ten of this method's conduction edges were within about 0.8 eV, as often high as low. MgO's was about 3 eV too low, and that of an oxide of Al and Ti 1.5 eV too high. So a change in the barrier for electrons between insulators was no better than predicting none.", "caveats": ["By our own rule, a cell is partly crystallised if its cations' strongest Bragg peak is over half a perfect crystal's. Glassy ones have 0.15 to 0.4 of it, and some lie between.", "The hybrid's gaps of these glasses can miss those of real films by about 2 eV either way. Silica's is 9.9 eV against a measured 8.9 (Afanas'ev and Stesmans, 2000), and MgO's barriers on GaN are 2.3 eV for holes and 0.1 for electrons, against a measured 1.2 and 2.8 (Supardan and colleagues, 2019)."], "quench_ps": 15.0, "partly_crystallised": false, "strongest_bragg_peak_of_the_cations": 0.147, "barriers_ev": {"electrons": -0.111, "holes": 1.672}, "r2scan_gap_at_one_k_point_ev": 2.171, "largest_force_left_ev_angstrom": 0.09, "structure_from_learned_potential": {"lattice_angstrom": [[9.228, 5.328, 0.0], [-9.228, 5.328, 0.0], [0.0, 0.0, 44.625]], "sites_fractional": [["Si", 0.0029, 0.5041, 0.6136], ["Si", 0.1737, 0.8408, 0.6142], ["Si", 0.005, 0.0065, 0.6137], ["Si", 0.1699, 0.3408, 0.614], ["Si", 0.338, 0.6697, 0.6146], ["Si", 0.339, 0.1751, 0.6146], ["Si", 0.5028, 0.5055, 0.613], ["Si", 0.6736, 0.8369, 0.612], ["Si", 0.5053, 0.0057, 0.6146], ["Si", 0.6742, 0.3392, 0.6145], ["Si", 0.8366, 0.6667, 0.6138], ["Si", 0.8353, 0.1715, 0.6159], ["C", 0.1708, 0.6718, 0.6006], ["C", 0.339, 0.0066, 0.6003], ["C", 0.1712, 0.1734, 0.6002], ["C", 0.3354, 0.5042, 0.5992], ["C", 0.5042, 0.8375, 0.6006], ["C", 0.5061, 0.3386, 0.6005], ["C", 0.6715, 0.6697, 0.5989], ["C", 0.838, 0.0069, 0.6003], ["C", 0.6703, 0.1704, 0.6004], ["C", 0.8375, 0.5024, 0.5991], ["C", 0.0042, 0.8372, 0.6006], ["C", 0.0013, 0.3359, 0.6005], ["Si", 0.1672, 0.6675, 0.5579], ["Si", 0.3343, 0.0013, 0.5579], ["Si", 0.1676, 0.168, 0.5578], ["Si", 0.3334, 0.5007, 0.5575], ["Si", 0.5003, 0.8338, 0.5579], ["Si", 0.5011, 0.3339, 0.558], ["Si", 0.6674, 0.6668, 0.5572], ["Si", 0.8342, 0.0017, 0.5577], ["Si", 0.6673, 0.1673, 0.558], ["Si", 0.8337, 0.5, 0.5574], ["Si", 0.0008, 0.8339, 0.5579], ["Si", 0.9996, 0.3333, 0.5579], ["C", 0.1667, 0.5, 0.5437], ["C", 0.3333, 0.8333, 0.5437], ["C", 0.1667, 1.0, 0.5437], ["C", 0.3333, 0.3333, 0.5437], ["C", 0.5, 0.6667, 0.5437], ["C", 0.5, 0.1667, 0.5437], ["C", 0.6667, 0.5, 0.5437], ["C", 0.8333, 0.8333, 0.5437], ["C", 0.6667, 1.0, 0.5437], ["C", 0.8333, 0.3333, 0.5437], ["C", 0.0, 0.6667, 0.5437], ["C", 0.0, 0.1667, 0.5437], ["Si", 0.1667, 0.5, 0.5013], ["Si", 0.3333, 0.8333, 0.5013], ["Si", 0.1667, 1.0, 0.5013], ["Si", 0.3333, 0.3333, 0.5013], ["Si", 0.5, 0.6667, 0.5013], ["Si", 0.5, 0.1667, 0.5013], ["Si", 0.6667, 0.5, 0.5013], ["Si", 0.8333, 0.8333, 0.5013], ["Si", 0.6667, 1.0, 0.5013], ["Si", 0.8333, 0.3333, 0.5013], ["Si", 0.0, 0.6667, 0.5013], ["Si", 0.0, 0.1667, 0.5013], ["C", 0.1667, 0.6667, 0.4871], ["C", 0.3333, 0.0, 0.4871], ["C", 0.1667, 0.1667, 0.4871], ["C", 0.3333, 0.5, 0.4871], ["C", 0.5, 0.8333, 0.4871], ["C", 0.5, 0.3333, 0.4871], ["C", 0.6667, 0.6667, 0.4871], ["C", 0.8333, 0.0, 0.4871], ["C", 0.6667, 0.1667, 0.4871], ["C", 0.8333, 0.5, 0.4871], ["C", 0.0, 0.8333, 0.4871], ["C", 0.0, 0.3333, 0.4871], ["Si", 0.1667, 0.6667, 0.4448], ["Si", 0.3333, 0.0, 0.4448], ["Si", 0.1667, 0.1667, 0.4448], ["Si", 0.3333, 0.5, 0.4448], ["Si", 0.5, 0.8333, 0.4448], ["Si", 0.5, 0.3333, 0.4448], ["Si", 0.6667, 0.6667, 0.4448], ["Si", 0.8333, 0.0, 0.4448], ["Si", 0.6667, 0.1667, 0.4448], ["Si", 0.8333, 0.5, 0.4448], ["Si", 0.0, 0.8333, 0.4448], ["Si", 0.0, 0.3333, 0.4448], ["C", 1.0, 0.5, 0.4308], ["C", 0.1667, 0.8333, 0.4308], ["C", 0.0, 0.0, 0.4308], ["C", 0.1667, 0.3333, 0.4308], ["C", 0.3333, 0.6667, 0.4308], ["C", 0.3333, 0.1667, 0.4308], ["C", 0.5, 0.5, 0.4308], ["C", 0.6667, 0.8333, 0.4308], ["C", 0.5, 1.0, 0.4308], ["C", 0.6667, 0.3333, 0.4308], ["C", 0.8333, 0.6667, 0.4308], ["C", 0.8333, 0.1667, 0.4308], ["Si", 1.0, 0.5, 0.3884], ["Si", 0.1667, 0.8333, 0.3884], ["Si", 0.0, 0.0, 0.3884], ["Si", 0.1667, 0.3333, 0.3884], ["Si", 0.3333, 0.6667, 0.3884], ["Si", 0.3333, 0.1667, 0.3884], ["Si", 0.5, 0.5, 0.3884], ["Si", 0.6667, 0.8333, 0.3884], ["Si", 0.5, 1.0, 0.3884], ["Si", 0.6667, 0.3333, 0.3884], ["Si", 0.8333, 0.6667, 0.3884], ["Si", 0.8333, 0.1667, 0.3884], ["C", 0.1667, 0.6667, 0.3743], ["C", 0.3333, 0.0, 0.3743], ["C", 0.1667, 0.1667, 0.3743], ["C", 0.3333, 0.5, 0.3743], ["C", 0.5, 0.8333, 0.3743], ["C", 0.5, 0.3333, 0.3743], ["C", 0.6667, 0.6667, 0.3743], ["C", 0.8333, 0.0, 0.3743], ["C", 0.6667, 0.1667, 0.3743], ["C", 0.8333, 0.5, 0.3743], ["C", 0.0, 0.8333, 0.3743], ["C", 0.0, 0.3333, 0.3743], ["H", 0.1667, 0.6667, 0.3503], ["H", 0.3333, 0.0, 0.3503], ["H", 0.1667, 0.1667, 0.3503], ["H", 0.3333, 0.5, 0.3503], ["H", 0.5, 0.8333, 0.3503], ["H", 0.5, 0.3333, 0.3503], ["H", 0.6667, 0.6667, 0.3503], ["H", 0.8333, 0.0, 0.3503], ["H", 0.6667, 0.1667, 0.3503], ["H", 0.8333, 0.5, 0.3503], ["H", 0.0, 0.8333, 0.3503], ["H", 0.0, 0.3333, 0.3503], ["Si", 0.9957, 0.4992, 0.999], ["Si", 0.1695, 0.8336, 0.9967], ["Si", 0.999, 0.0019, 0.9997], ["Si", 0.1639, 0.3343, 0.0019], ["Si", 0.3319, 0.6656, 0.9989], ["Si", 0.3322, 0.1682, 0.0005], ["Si", 0.4996, 0.5012, 0.0001], ["Si", 0.6718, 0.8371, 0.9985], ["Si", 0.502, 0.004, 0.0011], ["Si", 0.6678, 0.3379, 0.0007], ["Si", 0.8328, 0.6701, 0.998], ["Si", 0.8303, 0.1677, 0.0009], ["C", 0.1651, 0.667, 0.0125], ["C", 0.3325, 0.0003, 0.0136], ["C", 0.1655, 0.1674, 0.0145], ["C", 0.3333, 0.501, 0.0146], ["C", 0.5019, 0.8344, 0.0128], ["C", 0.4991, 0.3344, 0.0138], ["C", 0.666, 0.6686, 0.0133], ["C", 0.8337, 0.002, 0.0145], ["C", 0.6668, 0.1707, 0.015], ["C", 0.8335, 0.5046, 0.014], ["C", 0.0028, 0.8353, 0.0126], ["C", 0.9972, 0.3346, 0.0143], ["Si", 0.1661, 0.6671, 0.0556], ["Si", 0.3324, 0.9994, 0.0561], ["Si", 0.1662, 0.1664, 0.0566], ["Si", 0.3337, 0.5006, 0.0566], ["Si", 0.5006, 0.8332, 0.0558], ["Si", 0.4998, 0.3335, 0.0564], ["Si", 0.6666, 0.6673, 0.0559], ["Si", 0.8334, 1.0, 0.0565], ["Si", 0.6668, 0.1674, 0.0568], ["Si", 0.8337, 0.5014, 0.0561], ["Si", 0.0009, 0.8334, 0.0555], ["Si", 0.9994, 0.3337, 0.0566], ["C", 0.1667, 0.5, 0.0704], ["C", 0.3333, 0.8333, 0.0704], ["C", 0.1667, 1.0, 0.0704], ["C", 0.3333, 0.3333, 0.0704], ["C", 0.5, 0.6667, 0.0704], ["C", 0.5, 0.1667, 0.0704], ["C", 0.6667, 0.5, 0.0704], ["C", 0.8333, 0.8333, 0.0704], ["C", 0.6667, 1.0, 0.0704], ["C", 0.8333, 0.3333, 0.0704], ["C", 0.0, 0.6667, 0.0704], ["C", 0.0, 0.1667, 0.0704], ["Si", 0.1667, 0.5, 0.1128], ["Si", 0.3333, 0.8333, 0.1128], ["Si", 0.1667, 1.0, 0.1128], ["Si", 0.3333, 0.3333, 0.1128], ["Si", 0.5, 0.6667, 0.1128], ["Si", 0.5, 0.1667, 0.1128], ["Si", 0.6667, 0.5, 0.1128], ["Si", 0.8333, 0.8333, 0.1128], ["Si", 0.6667, 1.0, 0.1128], ["Si", 0.8333, 0.3333, 0.1128], ["Si", 0.0, 0.6667, 0.1128], ["Si", 0.0, 0.1667, 0.1128], ["C", 0.1667, 0.6667, 0.127], ["C", 0.3333, 0.0, 0.127], ["C", 0.1667, 0.1667, 0.127], ["C", 0.3333, 0.5, 0.127], ["C", 0.5, 0.8333, 0.127], ["C", 0.5, 0.3333, 0.127], ["C", 0.6667, 0.6667, 0.127], ["C", 0.8333, 0.0, 0.127], ["C", 0.6667, 0.1667, 0.127], ["C", 0.8333, 0.5, 0.127], ["C", 0.0, 0.8333, 0.127], ["C", 0.0, 0.3333, 0.127], ["Si", 0.1667, 0.6667, 0.1693], ["Si", 0.3333, 0.0, 0.1693], ["Si", 0.1667, 0.1667, 0.1693], ["Si", 0.3333, 0.5, 0.1693], ["Si", 0.5, 0.8333, 0.1693], ["Si", 0.5, 0.3333, 0.1693], ["Si", 0.6667, 0.6667, 0.1693], ["Si", 0.8333, 0.0, 0.1693], ["Si", 0.6667, 0.1667, 0.1693], ["Si", 0.8333, 0.5, 0.1693], ["Si", 0.0, 0.8333, 0.1693], ["Si", 0.0, 0.3333, 0.1693], ["C", 1.0, 0.5, 0.1833], ["C", 0.1667, 0.8333, 0.1833], ["C", 0.0, 0.0, 0.1833], ["C", 0.1667, 0.3333, 0.1833], ["C", 0.3333, 0.6667, 0.1833], ["C", 0.3333, 0.1667, 0.1833], ["C", 0.5, 0.5, 0.1833], ["C", 0.6667, 0.8333, 0.1833], ["C", 0.5, 1.0, 0.1833], ["C", 0.6667, 0.3333, 0.1833], ["C", 0.8333, 0.6667, 0.1833], ["C", 0.8333, 0.1667, 0.1833], ["Si", 1.0, 0.5, 0.2257], ["Si", 0.1667, 0.8333, 0.2257], ["Si", 0.0, 0.0, 0.2257], ["Si", 0.1667, 0.3333, 0.2257], ["Si", 0.3333, 0.6667, 0.2257], ["Si", 0.3333, 0.1667, 0.2257], ["Si", 0.5, 0.5, 0.2257], ["Si", 0.6667, 0.8333, 0.2257], ["Si", 0.5, 1.0, 0.2257], ["Si", 0.6667, 0.3333, 0.2257], ["Si", 0.8333, 0.6667, 0.2257], ["Si", 0.8333, 0.1667, 0.2257], ["C", 0.1667, 0.6667, 0.2398], ["C", 0.3333, 0.0, 0.2398], ["C", 0.1667, 0.1667, 0.2398], ["C", 0.3333, 0.5, 0.2398], ["C", 0.5, 0.8333, 0.2398], ["C", 0.5, 0.3333, 0.2398], ["C", 0.6667, 0.6667, 0.2398], ["C", 0.8333, 0.0, 0.2398], ["C", 0.6667, 0.1667, 0.2398], ["C", 0.8333, 0.5, 0.2398], ["C", 0.0, 0.8333, 0.2398], ["C", 0.0, 0.3333, 0.2398], ["H", 0.1667, 0.6667, 0.2638], ["H", 0.3333, 0.0, 0.2638], ["H", 0.1667, 0.1667, 0.2638], ["H", 0.3333, 0.5, 0.2638], ["H", 0.5, 0.8333, 0.2638], ["H", 0.5, 0.3333, 0.2638], ["H", 0.6667, 0.6667, 0.2638], ["H", 0.8333, 0.0, 0.2638], ["H", 0.6667, 0.1667, 0.2638], ["H", 0.8333, 0.5, 0.2638], ["H", 0.0, 0.8333, 0.2638], ["H", 0.0, 0.3333, 0.2638], ["Be", 0.7214, 0.4907, 0.7214], ["Be", 0.6093, 0.6096, 0.7232], ["Be", 0.5594, 0.8602, 0.7989], ["N", 0.9722, 0.7591, 0.8509], ["N", 0.984, 0.3553, 0.7051], ["O", 0.3223, 0.9842, 0.7005], ["O", 0.8738, 0.5696, 0.7894], ["O", 0.64, 0.8506, 0.7709], ["O", 0.4846, 0.6176, 0.7411], ["O", 0.5122, 0.0153, 0.9649], ["N", 0.8486, 0.5308, 0.9032], ["N", 0.4992, 0.5141, 0.651], ["N", 0.0898, 0.8419, 0.7974], ["Be", 0.6246, 0.1359, 0.7889], ["Be", 0.8609, 0.1944, 0.6899], ["Be", 0.2636, 0.1772, 0.7384], ["Be", 0.9066, 0.238, 0.8842], ["O", 0.6574, 0.5779, 0.8541], ["O", 0.7535, 0.6387, 0.7421], ["O", 0.7994, 0.2359, 0.8586], ["Be", 0.4474, 0.1471, 0.8382], ["N", 0.8307, 0.0329, 0.7084], ["Be", 0.906, 0.785, 0.7347], ["Ta", 0.1535, 0.9286, 0.8371], ["Be", 0.2629, 0.4663, 0.8886], ["O", 0.8249, 0.6808, 0.9621], ["O", 0.1419, 0.676, 0.8989], ["O", 0.7555, 0.3787, 0.741], ["Be", 0.0194, 0.3444, 0.7404], ["O", 0.962, 0.197, 0.8187], ["N", 0.994, 0.0057, 0.9599], ["O", 0.0077, 0.213, 0.7573], ["N", 0.3457, 0.9705, 0.8443], ["O", 0.6979, 0.3397, 0.6516], ["Be", 0.8304, 0.4074, 0.7758], ["Be", 0.657, 0.6118, 0.8196], ["Ta", 0.1741, 0.0189, 0.6765], ["Ta", 0.1495, 0.4948, 0.6804], ["O", 0.5724, 0.0024, 0.8101], ["O", 0.7879, 0.7475, 0.803], ["O", 0.2202, 0.3925, 0.7965], ["Be", 0.1531, 0.1856, 0.8946], ["N", 0.3239, 0.6508, 0.961], ["O", 0.7081, 0.8595, 0.9615], ["N", 0.4553, 0.9, 0.9075], ["O", 0.6844, 0.8258, 0.6488], ["Be", 0.5283, 0.7756, 0.7424], ["O", 0.0097, 0.4769, 0.7558], ["N", 0.1714, 0.6765, 0.6988], ["O", 0.9728, 0.4817, 0.9626], ["O", 0.29, 0.4519, 0.7028], ["Be", 0.5964, 0.6713, 0.6651], ["Be", 0.8463, 0.5152, 0.6646], ["O", 0.1976, 0.8659, 0.6514], ["N", 0.5511, 0.1087, 0.7551], ["N", 0.9855, 0.8535, 0.6997], ["N", 0.5859, 0.4971, 0.7926], ["O", 0.2393, 0.0338, 0.7526], ["O", 0.9898, 0.1365, 0.8781], ["O", 0.1682, 0.3626, 0.6505], ["O", 0.3168, 0.1621, 0.9633], ["N", 0.3317, 0.185, 0.6531], ["Be", 0.0272, 0.7071, 0.7079], ["O", 0.9975, 0.5041, 0.6509], ["O", 0.443, 0.748, 0.8228], ["N", 0.6652, 0.217, 0.9102], ["O", 0.4876, 0.4924, 0.963], ["O", 0.8162, 0.1702, 0.653], ["Ta", 0.3766, 0.9601, 0.7418], ["Be", 0.8042, 0.7911, 0.944], ["Be", 0.0079, 0.5314, 0.896], ["Ta", 0.3946, 0.3653, 0.6805], ["O", 0.1839, 0.4634, 0.8603], ["O", 0.1636, 0.0464, 0.9018], ["Be", 0.0856, 0.9122, 0.7643], ["Ta", 0.3231, 0.4687, 0.9414], ["Ta", 0.2901, 0.7531, 0.927], ["O", 0.795, 0.0402, 0.9161], ["O", 0.3402, 0.6033, 0.908], ["N", 0.1859, 0.8465, 0.9564], ["N", 0.3346, 0.6769, 0.653], ["O", 0.8185, 0.1542, 0.9641], ["N", 0.1381, 0.598, 0.814], ["O", 0.2223, 0.1729, 0.7052], ["O", 0.8337, 0.645, 0.6497], ["O", 0.9676, 0.3721, 0.906], ["O", 0.0362, 0.7556, 0.7434], ["Be", 0.6573, 0.0059, 0.7098], ["O", 0.1348, 0.0933, 0.8354], ["Be", 0.6734, 0.2525, 0.8738], ["Ta", 0.3999, 0.3471, 0.7972], ["O", 0.5562, 0.28, 0.8579], ["Be", 0.8489, 0.0321, 0.9507], ["Be", 0.6554, 0.2209, 0.7306], ["O", 0.331, 0.3228, 0.7544], ["Be", 0.9091, 0.4468, 0.7216], ["N", 0.4902, 0.8694, 0.7153], ["Be", 0.058, 0.2615, 0.7907], ["Be", 0.6635, 0.1762, 0.664], ["Be", 0.8385, 0.2358, 0.825], ["Be", 0.9243, 0.0622, 0.7408], ["O", 0.3952, 0.4111, 0.8382], ["Ta", 0.0975, 0.6675, 0.7794], ["N", 0.265, 0.34, 0.9071], ["N", 0.8381, 0.8206, 0.9062], ["Be", 0.8756, 0.9836, 0.8974], ["O", 0.6777, 0.3473, 0.9643], ["Ta", 0.8156, 0.3867, 0.9329], ["Ta", 0.6154, 0.0378, 0.9286], ["N", 0.007, 0.0059, 0.6522], ["Ta", 0.1618, 0.0078, 0.9424], ["Ta", 0.3484, 0.8223, 0.6806], ["Ta", 0.8473, 0.8936, 0.6821], ["Be", 0.0264, 0.1434, 0.8432], ["Be", 0.4419, 0.9072, 0.8312], ["O", 0.8744, 0.5487, 0.7005], ["Ta", 0.8278, 0.674, 0.881], ["Be", 0.3763, 0.4617, 0.7339], ["O", 0.6697, 0.7191, 0.6959], ["N", 0.5455, 0.4303, 0.7083], ["Be", 0.5287, 0.4105, 0.8542], ["O", 0.6846, 0.1633, 0.6999], ["O", 0.5163, 0.0168, 0.6519], ["O", 0.3001, 0.7937, 0.7668], ["O", 0.9263, 0.924, 0.7567], ["O", 0.1646, 0.338, 0.9652], ["Be", 0.7801, 0.8428, 0.7772], ["Ta", 0.2736, 0.5479, 0.8254], ["Be", 0.7424, 0.5918, 0.7766], ["O", 0.7732, 0.2722, 0.7966], ["O", 0.4229, 0.1912, 0.8062], ["Be", 0.924, 0.7271, 0.8132]]}, "structure_after_r2scan": {"lattice_angstrom": [[9.228, 5.328, 0.0], [-9.228, 5.328, 0.0], [0.0, 0.0, 44.625]], "sites_fractional": [["Si", 0.0002, 0.4994, 0.6136], ["Si", 0.1705, 0.8358, 0.614], ["Si", 0.0017, 0.0015, 0.6139], ["Si", 0.1667, 0.3365, 0.6137], ["Si", 0.3351, 0.6653, 0.6145], ["Si", 0.3354, 0.1698, 0.6145], ["Si", 0.4989, 0.5003, 0.6134], ["Si", 0.6699, 0.8318, 0.6123], ["Si", 0.5018, 0.001, 0.6146], ["Si", 0.6709, 0.3341, 0.6146], ["Si", 0.8336, 0.6622, 0.6141], ["Si", 0.832, 0.1662, 0.6158], ["C", 0.1679, 0.6673, 0.6007], ["C", 0.3359, 0.0021, 0.6003], ["C", 0.1679, 0.1692, 0.6003], ["C", 0.333, 0.5002, 0.5992], ["C", 0.5018, 0.8338, 0.6006], ["C", 0.5033, 0.3342, 0.6007], ["C", 0.6683, 0.6653, 0.5993], ["C", 0.8348, 0.002, 0.6005], ["C", 0.6674, 0.1663, 0.6004], ["C", 0.8348, 0.4984, 0.5994], ["C", 0.0013, 0.8329, 0.6006], ["C", 0.9981, 0.3317, 0.6005], ["Si", 0.1667, 0.6667, 0.5579], ["Si", 0.334, 0.0006, 0.5579], ["Si", 0.1669, 0.1672, 0.5579], ["Si", 0.3331, 0.5001, 0.5575], ["Si", 0.5, 0.8332, 0.5579], ["Si", 0.5007, 0.3333, 0.558], ["Si", 0.6669, 0.666, 0.5574], ["Si", 0.8337, 0.0009, 0.5578], ["Si", 0.6668, 0.1666, 0.558], ["Si", 0.8333, 0.4994, 0.5575], ["Si", 0.0002, 0.833, 0.558], ["Si", 0.999, 0.3325, 0.5579], ["C", 0.1667, 0.5, 0.5437], ["C", 0.3333, 0.8333, 0.5437], ["C", 0.1667, 1.0, 0.5437], ["C", 0.3333, 0.3333, 0.5437], ["C", 0.5, 0.6667, 0.5437], ["C", 0.5, 0.1667, 0.5437], ["C", 0.6667, 0.5, 0.5437], ["C", 0.8333, 0.8333, 0.5437], ["C", 0.6667, 1.0, 0.5437], ["C", 0.8333, 0.3333, 0.5437], ["C", 0.0, 0.6667, 0.5437], ["C", 0.0, 0.1667, 0.5437], ["Si", 0.1667, 0.5, 0.5013], ["Si", 0.3333, 0.8333, 0.5013], ["Si", 0.1667, 1.0, 0.5013], ["Si", 0.3333, 0.3333, 0.5013], ["Si", 0.5, 0.6667, 0.5013], ["Si", 0.5, 0.1667, 0.5013], ["Si", 0.6667, 0.5, 0.5013], ["Si", 0.8333, 0.8333, 0.5013], ["Si", 0.6667, 1.0, 0.5013], ["Si", 0.8333, 0.3333, 0.5013], ["Si", 0.0, 0.6667, 0.5013], ["Si", 0.0, 0.1667, 0.5013], ["C", 0.1667, 0.6667, 0.4871], ["C", 0.3333, 0.0, 0.4871], ["C", 0.1667, 0.1667, 0.4871], ["C", 0.3333, 0.5, 0.4871], ["C", 0.5, 0.8333, 0.4871], ["C", 0.5, 0.3333, 0.4871], ["C", 0.6667, 0.6667, 0.4871], ["C", 0.8333, 0.0, 0.4871], ["C", 0.6667, 0.1667, 0.4871], ["C", 0.8333, 0.5, 0.4871], ["C", 0.0, 0.8333, 0.4871], ["C", 0.0, 0.3333, 0.4871], ["Si", 0.1667, 0.6667, 0.4448], ["Si", 0.3333, 0.0, 0.4448], ["Si", 0.1667, 0.1667, 0.4448], ["Si", 0.3333, 0.5, 0.4448], ["Si", 0.5, 0.8333, 0.4448], ["Si", 0.5, 0.3333, 0.4448], ["Si", 0.6667, 0.6667, 0.4448], ["Si", 0.8333, 0.0, 0.4448], ["Si", 0.6667, 0.1667, 0.4448], ["Si", 0.8333, 0.5, 0.4448], ["Si", 0.0, 0.8333, 0.4448], ["Si", 0.0, 0.3333, 0.4448], ["C", 1.0, 0.5, 0.4308], ["C", 0.1667, 0.8333, 0.4308], ["C", 0.0, 0.0, 0.4308], ["C", 0.1667, 0.3333, 0.4308], ["C", 0.3333, 0.6667, 0.4308], ["C", 0.3333, 0.1667, 0.4308], ["C", 0.5, 0.5, 0.4308], ["C", 0.6667, 0.8333, 0.4308], ["C", 0.5, 1.0, 0.4308], ["C", 0.6667, 0.3333, 0.4308], ["C", 0.8333, 0.6667, 0.4308], ["C", 0.8333, 0.1667, 0.4308], ["Si", 1.0, 0.5, 0.3884], ["Si", 0.1667, 0.8333, 0.3884], ["Si", 0.0, 0.0, 0.3884], ["Si", 0.1667, 0.3333, 0.3884], ["Si", 0.3333, 0.6667, 0.3884], ["Si", 0.3333, 0.1667, 0.3884], ["Si", 0.5, 0.5, 0.3884], ["Si", 0.6667, 0.8333, 0.3884], ["Si", 0.5, 1.0, 0.3884], ["Si", 0.6667, 0.3333, 0.3884], ["Si", 0.8333, 0.6667, 0.3884], ["Si", 0.8333, 0.1667, 0.3884], ["C", 0.1667, 0.6667, 0.3743], ["C", 0.3333, 0.0, 0.3743], ["C", 0.1667, 0.1667, 0.3743], ["C", 0.3333, 0.5, 0.3743], ["C", 0.5, 0.8333, 0.3743], ["C", 0.5, 0.3333, 0.3743], ["C", 0.6667, 0.6667, 0.3743], ["C", 0.8333, 0.0, 0.3743], ["C", 0.6667, 0.1667, 0.3743], ["C", 0.8333, 0.5, 0.3743], ["C", 0.0, 0.8333, 0.3743], ["C", 0.0, 0.3333, 0.3743], ["H", 0.1667, 0.6667, 0.3503], ["H", 0.3333, 0.0, 0.3503], ["H", 0.1667, 0.1667, 0.3503], ["H", 0.3333, 0.5, 0.3503], ["H", 0.5, 0.8333, 0.3503], ["H", 0.5, 0.3333, 0.3503], ["H", 0.6667, 0.6667, 0.3503], ["H", 0.8333, 0.0, 0.3503], ["H", 0.6667, 0.1667, 0.3503], ["H", 0.8333, 0.5, 0.3503], ["H", 0.0, 0.8333, 0.3503], ["H", 0.0, 0.3333, 0.3503], ["Si", 0.9942, 0.4961, 0.9992], ["Si", 0.1681, 0.8309, 0.9971], ["Si", 0.9988, 0.0002, 0.9999], ["Si", 0.1627, 0.3319, 0.0023], ["Si", 0.3301, 0.6631, 0.9992], ["Si", 0.3312, 0.1655, 0.0008], ["Si", 0.4981, 0.4989, 0.0002], ["Si", 0.6701, 0.8342, 0.999], ["Si", 0.501, 0.0018, 0.0014], ["Si", 0.6665, 0.335, 0.0009], ["Si", 0.8307, 0.6671, 0.9984], ["Si", 0.8295, 0.1653, 0.0011], ["C", 0.1635, 0.6644, 0.0127], ["C", 0.3319, 0.9984, 0.0137], ["C", 0.1652, 0.1658, 0.0147], ["C", 0.3322, 0.4989, 0.0147], ["C", 0.5006, 0.8322, 0.0128], ["C", 0.4982, 0.3325, 0.0137], ["C", 0.6645, 0.6661, 0.0135], ["C", 0.8328, 0.9999, 0.0145], ["C", 0.666, 0.1684, 0.015], ["C", 0.8323, 0.5023, 0.014], ["C", 0.0012, 0.833, 0.0126], ["C", 0.9962, 0.3321, 0.0145], ["Si", 0.1656, 0.6665, 0.0556], ["Si", 0.3324, 0.9991, 0.0562], ["Si", 0.1661, 0.166, 0.0567], ["Si", 0.3335, 0.5002, 0.0566], ["Si", 0.5003, 0.8326, 0.0558], ["Si", 0.4996, 0.3331, 0.0564], ["Si", 0.6661, 0.6666, 0.056], ["Si", 0.8333, 0.9997, 0.0565], ["Si", 0.6668, 0.1672, 0.0568], ["Si", 0.8335, 0.501, 0.0561], ["Si", 0.0006, 0.8329, 0.0555], ["Si", 0.999, 0.3332, 0.0566], ["C", 0.1667, 0.5, 0.0704], ["C", 0.3333, 0.8333, 0.0704], ["C", 0.1667, 1.0, 0.0704], ["C", 0.3333, 0.3333, 0.0704], ["C", 0.5, 0.6667, 0.0704], ["C", 0.5, 0.1667, 0.0704], ["C", 0.6667, 0.5, 0.0704], ["C", 0.8333, 0.8333, 0.0704], ["C", 0.6667, 1.0, 0.0704], ["C", 0.8333, 0.3333, 0.0704], ["C", 0.0, 0.6667, 0.0704], ["C", 0.0, 0.1667, 0.0704], ["Si", 0.1667, 0.5, 0.1128], ["Si", 0.3333, 0.8333, 0.1128], ["Si", 0.1667, 1.0, 0.1128], ["Si", 0.3333, 0.3333, 0.1128], ["Si", 0.5, 0.6667, 0.1128], ["Si", 0.5, 0.1667, 0.1128], ["Si", 0.6667, 0.5, 0.1128], ["Si", 0.8333, 0.8333, 0.1128], ["Si", 0.6667, 1.0, 0.1128], ["Si", 0.8333, 0.3333, 0.1128], ["Si", 0.0, 0.6667, 0.1128], ["Si", 0.0, 0.1667, 0.1128], ["C", 0.1667, 0.6667, 0.127], ["C", 0.3333, 0.0, 0.127], ["C", 0.1667, 0.1667, 0.127], ["C", 0.3333, 0.5, 0.127], ["C", 0.5, 0.8333, 0.127], ["C", 0.5, 0.3333, 0.127], ["C", 0.6667, 0.6667, 0.127], ["C", 0.8333, 0.0, 0.127], ["C", 0.6667, 0.1667, 0.127], ["C", 0.8333, 0.5, 0.127], ["C", 0.0, 0.8333, 0.127], ["C", 0.0, 0.3333, 0.127], ["Si", 0.1667, 0.6667, 0.1693], ["Si", 0.3333, 0.0, 0.1693], ["Si", 0.1667, 0.1667, 0.1693], ["Si", 0.3333, 0.5, 0.1693], ["Si", 0.5, 0.8333, 0.1693], ["Si", 0.5, 0.3333, 0.1693], ["Si", 0.6667, 0.6667, 0.1693], ["Si", 0.8333, 0.0, 0.1693], ["Si", 0.6667, 0.1667, 0.1693], ["Si", 0.8333, 0.5, 0.1693], ["Si", 0.0, 0.8333, 0.1693], ["Si", 0.0, 0.3333, 0.1693], ["C", 1.0, 0.5, 0.1833], ["C", 0.1667, 0.8333, 0.1833], ["C", 0.0, 0.0, 0.1833], ["C", 0.1667, 0.3333, 0.1833], ["C", 0.3333, 0.6667, 0.1833], ["C", 0.3333, 0.1667, 0.1833], ["C", 0.5, 0.5, 0.1833], ["C", 0.6667, 0.8333, 0.1833], ["C", 0.5, 1.0, 0.1833], ["C", 0.6667, 0.3333, 0.1833], ["C", 0.8333, 0.6667, 0.1833], ["C", 0.8333, 0.1667, 0.1833], ["Si", 1.0, 0.5, 0.2257], ["Si", 0.1667, 0.8333, 0.2257], ["Si", 0.0, 0.0, 0.2257], ["Si", 0.1667, 0.3333, 0.2257], ["Si", 0.3333, 0.6667, 0.2257], ["Si", 0.3333, 0.1667, 0.2257], ["Si", 0.5, 0.5, 0.2257], ["Si", 0.6667, 0.8333, 0.2257], ["Si", 0.5, 1.0, 0.2257], ["Si", 0.6667, 0.3333, 0.2257], ["Si", 0.8333, 0.6667, 0.2257], ["Si", 0.8333, 0.1667, 0.2257], ["C", 0.1667, 0.6667, 0.2398], ["C", 0.3333, 0.0, 0.2398], ["C", 0.1667, 0.1667, 0.2398], ["C", 0.3333, 0.5, 0.2398], ["C", 0.5, 0.8333, 0.2398], ["C", 0.5, 0.3333, 0.2398], ["C", 0.6667, 0.6667, 0.2398], ["C", 0.8333, 0.0, 0.2398], ["C", 0.6667, 0.1667, 0.2398], ["C", 0.8333, 0.5, 0.2398], ["C", 0.0, 0.8333, 0.2398], ["C", 0.0, 0.3333, 0.2398], ["H", 0.1667, 0.6667, 0.2638], ["H", 0.3333, 0.0, 0.2638], ["H", 0.1667, 0.1667, 0.2638], ["H", 0.3333, 0.5, 0.2638], ["H", 0.5, 0.8333, 0.2638], ["H", 0.5, 0.3333, 0.2638], ["H", 0.6667, 0.6667, 0.2638], ["H", 0.8333, 0.0, 0.2638], ["H", 0.6667, 0.1667, 0.2638], ["H", 0.8333, 0.5, 0.2638], ["H", 0.0, 0.8333, 0.2638], ["H", 0.0, 0.3333, 0.2638], ["Be", 0.7146, 0.4761, 0.7215], ["Be", 0.6, 0.5934, 0.723], ["Be", 0.5504, 0.8428, 0.7989], ["N", 0.9604, 0.7385, 0.8507], ["N", 0.9759, 0.3404, 0.705], ["O", 0.3143, 0.9705, 0.7011], ["O", 0.863, 0.5506, 0.7895], ["O", 0.6328, 0.8355, 0.7709], ["O", 0.4763, 0.6014, 0.7414], ["O", 0.51, 0.01, 0.9651], ["N", 0.8408, 0.5185, 0.9038], ["N", 0.4923, 0.5049, 0.6516], ["N", 0.0764, 0.8208, 0.7974], ["Be", 0.6155, 0.1176, 0.789], ["Be", 0.8537, 0.1793, 0.6896], ["Be", 0.2537, 0.1608, 0.7388], ["Be", 0.9051, 0.2311, 0.8838], ["O", 0.645, 0.5566, 0.8543], ["O", 0.7446, 0.6217, 0.7422], ["O", 0.793, 0.2239, 0.859], ["Be", 0.4359, 0.125, 0.8386], ["N", 0.8229, 0.0187, 0.7083], ["Be", 0.8974, 0.7681, 0.7346], ["Ta", 0.1413, 0.9096, 0.837], ["Be", 0.2516, 0.4535, 0.8892], ["O", 0.8197, 0.674, 0.9624], ["O", 0.1327, 0.6675, 0.8994], ["O", 0.7464, 0.363, 0.7411], ["Be", 0.0096, 0.3263, 0.7403], ["O", 0.9504, 0.1795, 0.8189], ["N", 0.9956, 0.0046, 0.9603], ["O", 0.9943, 0.1939, 0.7574], ["N", 0.3321, 0.9476, 0.8443], ["O", 0.6937, 0.3328, 0.6519], ["Be", 0.8194, 0.3897, 0.7759], ["Be", 0.6462, 0.5904, 0.8197], ["Ta", 0.1693, 0.0082, 0.6763], ["Ta", 0.1389, 0.4801, 0.6804], ["O", 0.5633, 0.9845, 0.8105], ["O", 0.7756, 0.7253, 0.8028], ["O", 0.2075, 0.3717, 0.797], ["Be", 0.1478, 0.1755, 0.8944], ["N", 0.319, 0.6448, 0.9611], ["O", 0.7053, 0.8541, 0.9617], ["N", 0.4501, 0.8897, 0.9082], ["O", 0.6774, 0.8174, 0.6492], ["Be", 0.5224, 0.7608, 0.7421], ["O", 0.9995, 0.4578, 0.7557], ["N", 0.1663, 0.6641, 0.6994], ["O", 0.971, 0.4761, 0.9627], ["O", 0.2825, 0.4384, 0.703], ["Be", 0.5859, 0.6637, 0.6655], ["Be", 0.838, 0.5056, 0.6647], ["O", 0.1927, 0.8564, 0.6514], ["N", 0.5424, 0.0933, 0.7552], ["N", 0.9788, 0.8376, 0.6997], ["N", 0.5756, 0.4741, 0.7929], ["O", 0.2294, 0.0186, 0.7535], ["O", 0.9842, 0.126, 0.878], ["O", 0.1635, 0.3539, 0.6504], ["O", 0.313, 0.1552, 0.9636], ["N", 0.3245, 0.1732, 0.6532], ["Be", 0.0218, 0.6936, 0.7079], ["O", 0.9935, 0.4958, 0.6511], ["O", 0.4324, 0.7288, 0.8224], ["N", 0.6609, 0.2042, 0.9111], ["O", 0.485, 0.4907, 0.9629], ["O", 0.8107, 0.1614, 0.653], ["Ta", 0.3676, 0.945, 0.7421], ["Be", 0.7886, 0.7746, 0.9436], ["Be", 0.0006, 0.521, 0.8957], ["Ta", 0.3898, 0.3543, 0.6805], ["O", 0.1745, 0.4481, 0.8605], ["O", 0.1566, 0.036, 0.9013], ["Be", 0.0761, 0.8936, 0.7646], ["Ta", 0.3175, 0.4621, 0.9416], ["Ta", 0.2812, 0.7444, 0.9275], ["O", 0.7927, 0.0287, 0.9166], ["O", 0.3272, 0.5912, 0.9082], ["N", 0.1838, 0.8422, 0.9569], ["N", 0.3338, 0.6692, 0.6532], ["O", 0.8169, 0.1495, 0.9641], ["N", 0.1254, 0.5762, 0.8136], ["O", 0.214, 0.1573, 0.7056], ["O", 0.8294, 0.6394, 0.6502], ["O", 0.9649, 0.364, 0.9057], ["O", 0.0281, 0.74, 0.7434], ["Be", 0.6501, 0.9925, 0.7095], ["O", 0.1231, 0.0754, 0.8348], ["Be", 0.6648, 0.2359, 0.8746], ["Ta", 0.3884, 0.3259, 0.7975], ["O", 0.5441, 0.2577, 0.8585], ["Be", 0.8486, 0.0263, 0.9511], ["Be", 0.6444, 0.2068, 0.7303], ["O", 0.3211, 0.3071, 0.7546], ["Be", 0.8993, 0.4299, 0.7216], ["N", 0.4831, 0.856, 0.7158], ["Be", 0.0453, 0.2425, 0.7907], ["Be", 0.6589, 0.1671, 0.6639], ["Be", 0.8283, 0.2195, 0.8253], ["Be", 0.913, 0.0436, 0.7408], ["O", 0.3841, 0.3887, 0.8383], ["Ta", 0.088, 0.6491, 0.7791], ["N", 0.259, 0.3297, 0.9078], ["N", 0.8251, 0.8046, 0.9059], ["Be", 0.8689, 0.9705, 0.8972], ["O", 0.6746, 0.3408, 0.9643], ["Ta", 0.8121, 0.3754, 0.9335], ["Ta", 0.6121, 0.0251, 0.9292], ["N", 0.0024, 0.9958, 0.6526], ["Ta", 0.1592, 0.0026, 0.9422], ["Ta", 0.3435, 0.8109, 0.6806], ["Ta", 0.8417, 0.879, 0.6819], ["Be", 0.0175, 0.128, 0.8432], ["Be", 0.4298, 0.8864, 0.831], ["O", 0.8675, 0.534, 0.7007], ["Ta", 0.8166, 0.6576, 0.8809], ["Be", 0.3638, 0.4463, 0.7345], ["O", 0.6606, 0.7061, 0.6963], ["N", 0.5399, 0.4149, 0.7084], ["Be", 0.518, 0.3891, 0.8545], ["O", 0.6774, 0.1503, 0.7], ["O", 0.5112, 0.0107, 0.652], ["O", 0.2904, 0.7773, 0.767], ["O", 0.9159, 0.9055, 0.7568], ["O", 0.1607, 0.3335, 0.9656], ["Be", 0.7713, 0.8245, 0.7773], ["Ta", 0.2625, 0.5288, 0.8254], ["Be", 0.7312, 0.5724, 0.7766], ["O", 0.7628, 0.2548, 0.7968], ["O", 0.4103, 0.1695, 0.8068], ["Be", 0.9124, 0.7054, 0.813]]}, "definitions": "The barrier for holes is the channel's valence edge less the insulator's, and that for electrons is the insulator's conduction edge less the channel's. By our own rule, the glass's valence edge passes over one filled level for every 20 anions, which in oxides usually puts it 0.2 to 0.7 eV under the highest, and with nitrogen can put it further. Its conduction edge passes over up to as many empty levels that are spread over fewer than ten atoms.", "run_times": ["r²SCAN and HSE06 on the channel's crystal (8 atoms): 8 s on 16 vCPUs (Intel Xeon).", "melt, quench and vibrations of the glass with PET-MAD, 6 runs (129 atoms): 2,980 to 4,821 s each on 4 vCPUs (AMD EPYC).", "r²SCAN relaxation of the glass in the DFT code, 6 runs (129 atoms): 177 to 605 s each on 16 vCPUs (AMD EPYC, Intel Xeon).", "levels of the glass in the DFT code, once with HSE06 and twice with dielectric-dependent PBE0, 6 runs (129 atoms): 220 to 922 s each on 16 vCPUs (AMD EPYC, Intel Xeon).", "melt and quench of the insulator on the channel with PET-MAD, 10 runs (300 atoms): 934 to 1,247 s each on 16 vCPUs (AMD EPYC, Intel Xeon).", "r²SCAN relaxation of the stack in the DFT code, 10 runs (396 atoms): 188 to 365 s each on 16 vCPUs (AMD EPYC, Intel Xeon)."]}